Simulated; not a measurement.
{"material": "amorphous Si₈₃Ge₁₇ oxide", "family": "silicate glasses and oxynitrides", "design": {"base": "Si", "second": "Ge", "second_percent": 17, "third": null, "third_percent": 0, "fourth": null, "fourth_percent": 0, "nitrogen": 0}, "nominal_atomic_percent": {"Ge": 5.67, "O": 66.67, "Si": 27.67}, "method": "One cell of this glass, which learned potentials quenched from the melt and DFT then relaxed. One cell's values scatter about the glass's. Springs kept the hot anions from pairing. So fast a quench leaves more disorder than a real glass has, and the composition may really crystallise or unmix. VASP then calculated the cells in r²SCAN+rVV10 at one k-point, without spin. A cell counts as relaxed if no force is over 0.15 eV/Å. A learned potential proposes how the ions follow a strain or a field, and directions in which it slides are pinned. That can leave one cell's modulus a fifth too high. The moduli are Voigt's averages, an upper bound. Neighbours are counted within 1.32 times the cation's usual distance to its three nearest anions, and their means are over the cations. The mean bond length averages each kind of bond's median. The formation energy is from the elements' crystals and molecules, whose runs had their own cutoff and k-meshes, with no correction. The electrons' responses are plain r²SCAN's. The spectrum is of independent electrons on a finer mesh, with the empty bands raised by HSE06's shift. Tauc's line is fitted where α is 30,000 to 100,000 per cm, and no gap is given where it ends well below the cells' lowest transitions. The index is at 633 nm, from ε∞ in a finite field, with that spectrum's dispersion.", "check_against_measurements": {"summary": "Against measurements on dense films and bulk glasses of oxides and oxynitrides, this method's mean error, and its root-mean-square error in a change, were: density 1% low and 5% (45 cases); Young's modulus 18% low and 21% (29 cases); index 1% high and 3% (34 cases); dielectric constant κ 3% low and 37% (76 cases); Tauc gap 13% low and 23% (31 cases, and 1 with no value). Over amorphous materials of all sorts, they were 1% high and 2% for 50 bond lengths, and 1% high and 13% for 53 coordination numbers. No formation energy or thermal conductivity was compared.", "properties": {"density": {"bar": "met", "least_change_taken_as_resolved": "12%"}, "Young's modulus": {"bar": "missed, with an error in a change of 21% (23% among films), against a bar of 11% and 64% for predicting no change", "least_change_taken_as_resolved": "26%"}, "refractive index": {"bar": "missed, with an error in a change of 4.1% among films, against a bar of 3.5% and 19% for predicting no change", "least_change_taken_as_resolved": "7%"}, "dielectric constant κ": {"bar": "missed, with an error in a change of 37% (45% among films), against a bar of 15% and 90% for predicting no change", "least_change_taken_as_resolved": "57%"}, "Tauc gap": {"bar": "missed, with an error in a change of 23%, against a bar of 9% and 39% for predicting no change", "least_change_taken_as_resolved": "26%"}, "mean bond length": {"bar": "missed, with an error in a change of 2.7% among films, against a bar of 2% and 22% for predicting no change", "least_change_taken_as_resolved": "4%"}, "mean coordination number": {"bar": "missed, with an error in a change of 13% (15% among films), against a bar of 10% and 69% for predicting no change", "least_change_taken_as_resolved": "17%"}}}, "atoms_in_the_cell": {"Ge": 5, "O": 66, "Si": 28}, "density_g_per_cm3": 2.475, "youngs_modulus_gpa": 58.208, "mean_coordination": 4.03, "mean_bond_length_angstrom": 1.642, "formation_energy_ev_per_atom": -2.789, "static_dielectric_constant": 4.165, "refractive_index": 1.492, "bulk_modulus_gpa": 35.799, "shear_modulus_gpa": 23.681, "electronic_dielectric_constant": 2.2, "hse06_gap_between_levels_at_gamma_ev": 6.368, "failures": [], "structure_from_the_learned_potential": {"cubic_cell_side_angstrom": 11.44, "positions_angstrom": {"Ge": [[6.156, 9.559, 1.164], [7.524, 7.285, 7.503], [2.394, 7.623, 2.791], [6.799, 7.147, 10.597], [5.51, 4.392, 11.415]], "O": [[7.674, 5.899, 9.586], [6.108, 11.148, 0.415], [2.607, 6.461, 4.082], [9.84, 5.663, 2.188], [0.667, 1.241, 0.328], [8.896, 1.738, 3.986], [11.016, 5.862, 4.544], [2.937, 11.261, 7.774], [8.433, 5.615, 4.466], [8.337, 7.681, 11.337], [2.793, 9.136, 3.605], [8.355, 10.36, 10.878], [9.774, 4.692, 6.525], [0.88, 7.813, 1.86], [2.153, 2.534, 10.121], [7.428, 9.266, 2.334], [6.434, 10.536, 9.122], [11.363, 0.865, 4.224], [4.928, 5.152, 3.937], [4.727, 7.273, 5.478], [0.595, 5.485, 0.653], [4.622, 3.553, 10.167], [9.839, 9.27, 1.327], [4.672, 9.327, 1.998], [10.82, 3.325, 1.437], [10.536, 10.171, 7.872], [9.24, 0.886, 8.613], [10.362, 8.94, 10.189], [5.333, 9.597, 4.544], [1.62, 9.364, 8.927], [3.443, 5.182, 6.205], [5.974, 8.624, 11.153], [4.115, 0.082, 3.427], [4.369, 0.955, 5.899], [9.676, 4.936, 11.098], [5.061, 9.369, 7.123], [0.104, 3.284, 5.211], [7.101, 8.232, 6.082], [8.919, 8.075, 8.093], [2.981, 6.772, 1.311], [7.37, 5.66, 6.931], [9.713, 1.908, 10.984], [4.359, 2.631, 3.757], [6.291, 7.831, 8.795], [7.22, 4.006, 11.394], [4.093, 9.479, 9.478], [10.107, 0.821, 1.889], [0.387, 0.75, 9.151], [11.418, 7.594, 8.299], [6.428, 1.177, 4.454], [9.406, 10.519, 3.646], [2.525, 11.385, 10.386], [10.888, 1.114, 6.721], [9.412, 7.879, 3.554], [6.818, 3.389, 3.168], [2.469, 7.007, 7.976], [7.278, 1.299, 10.198], [4.829, 3.976, 1.517], [5.501, 6.125, 11.219], [2.686, 4.599, 8.678], [7.631, 3.355, 5.628], [1.892, 1.568, 6.037], [8.559, 3.421, 9.22], [0.9, 5.224, 6.795], [3.671, 2.31, 7.986], [1.551, 7.299, 10.519]], "Si": [[1.474, 6.839, 0.622], [8.306, 4.592, 10.319], [4.805, 1.203, 4.378], [5.242, 3.814, 3.068], [7.472, 2.409, 4.304], [8.29, 4.815, 5.881], [5.472, 9.331, 8.681], [9.943, 0.606, 3.472], [0.358, 1.717, 5.541], [10.583, 4.865, 0.997], [2.813, 10.404, 9.136], [1.413, 1.124, 10.358], [4.211, 9.916, 3.421], [3.318, 3.244, 9.261], [10.303, 8.73, 8.58], [9.691, 6.284, 3.669], [1.444, 7.769, 8.973], [9.023, 9.226, 2.733], [8.705, 1.893, 9.736], [2.375, 5.492, 7.384], [11.205, 4.773, 5.756], [5.553, 8.611, 5.781], [10.69, 1.843, 0.809], [7.013, 11.186, 10.501], [3.18, 1.179, 6.941], [10.662, 0.333, 8.101], [9.21, 9.047, 11.302], [3.938, 5.997, 4.896]]}}, "structure_relaxed_by_dft": {"cubic_cell_side_angstrom": 11.395, "positions_angstrom": {"Ge": [[6.106, 9.575, 1.172], [7.494, 7.202, 7.529], [2.374, 7.555, 2.813], [6.762, 7.162, 10.56], [5.502, 4.381, 11.366]], "O": [[7.666, 5.935, 9.507], [6.069, 11.171, 0.427], [2.594, 6.366, 4.081], [9.789, 5.633, 2.163], [0.607, 1.171, 0.323], [8.911, 1.733, 4.018], [10.967, 5.848, 4.524], [2.926, 11.197, 7.719], [8.391, 5.549, 4.449], [8.304, 7.684, 11.297], [2.779, 9.052, 3.652], [8.319, 10.371, 10.854], [9.742, 4.631, 6.493], [0.861, 7.748, 1.877], [2.102, 2.541, 10.129], [7.39, 9.27, 2.33], [6.396, 10.522, 9.094], [11.372, 0.856, 4.142], [4.962, 5.129, 3.954], [4.682, 7.244, 5.481], [0.615, 5.432, 0.656], [4.595, 3.523, 10.148], [9.812, 9.251, 1.34], [4.613, 9.333, 1.99], [10.753, 3.292, 1.421], [10.502, 10.137, 7.8], [9.198, 0.901, 8.53], [10.332, 8.959, 10.148], [5.348, 9.53, 4.508], [1.583, 9.331, 8.898], [3.458, 5.122, 6.215], [5.931, 8.628, 11.127], [4.039, 0.071, 3.492], [4.432, 0.99, 5.928], [9.665, 4.939, 11.015], [5.073, 9.353, 7.082], [0.142, 3.275, 5.149], [7.088, 8.126, 6.075], [8.853, 8.087, 8.084], [2.987, 6.741, 1.318], [7.328, 5.581, 6.923], [9.649, 1.924, 10.901], [4.372, 2.622, 3.761], [6.249, 7.812, 8.783], [7.217, 4.021, 11.31], [4.06, 9.425, 9.431], [9.977, 0.807, 1.863], [0.385, 0.762, 9.082], [11.351, 7.549, 8.27], [6.428, 1.116, 4.38], [9.385, 10.468, 3.672], [2.517, 11.349, 10.337], [10.874, 1.115, 6.643], [9.338, 7.834, 3.543], [6.833, 3.354, 3.143], [2.465, 6.993, 7.934], [7.226, 1.343, 10.113], [4.841, 3.981, 1.524], [5.474, 6.111, 11.15], [2.648, 4.596, 8.686], [7.57, 3.299, 5.624], [1.93, 1.544, 5.96], [8.533, 3.447, 9.118], [0.903, 5.197, 6.768], [3.606, 2.297, 7.991], [1.54, 7.263, 10.482]], "Si": [[1.478, 6.796, 0.628], [8.297, 4.612, 10.228], [4.803, 1.19, 4.383], [5.26, 3.799, 3.069], [7.462, 2.364, 4.287], [8.248, 4.751, 5.867], [5.447, 9.311, 8.645], [9.918, 0.592, 3.454], [0.399, 1.707, 5.464], [10.543, 4.836, 0.977], [2.788, 10.359, 9.091], [1.383, 1.112, 10.32], [4.173, 9.864, 3.442], [3.274, 3.236, 9.264], [10.258, 8.712, 8.542], [9.634, 6.244, 3.648], [1.426, 7.732, 8.936], [8.981, 9.196, 2.737], [8.656, 1.918, 9.642], [2.373, 5.467, 7.369], [11.171, 4.748, 5.722], [5.56, 8.556, 5.759], [10.598, 1.815, 0.788], [6.973, 11.191, 10.464], [3.188, 1.173, 6.914], [10.622, 0.343, 8.024], [9.179, 9.053, 11.265], [3.938, 5.945, 4.902]]}}, "run_times": ["melt and quench on the learned potential PET-MAD-S 1.6 (with VASP's single points, to correct its pressure), 6 runs (99 to 102 atoms): 3,957 to 9,775 s each on 4 vCPUs (AMD EPYC, Intel Xeon).", "r²SCAN+rVV10 relaxation in VASP, 6 runs (99 to 102 atoms): 420 to 980 s each on 16 vCPUs (AMD EPYC, Intel Xeon).", "r²SCAN response to a field in VASP, 4 runs (99 to 102 atoms): 1,135 to 2,369 s each on 16 vCPUs (AMD EPYC, Intel Xeon).", "r²SCAN+rVV10 force constants in VASP, 4 runs (99 to 102 atoms): 794 to 1,483 s each on 16 vCPUs (AMD EPYC, Intel Xeon).", "r²SCAN+rVV10 elastic constants in VASP, 6 runs (99 to 102 atoms): 1,588 to 2,518 s each on 16 vCPUs (AMD EPYC).", "HSE06 levels in VASP, 4 runs (99 to 102 atoms): 209 to 382 s each on 16 vCPUs (AMD EPYC).", "r²SCAN optical spectrum in VASP, 4 runs (99 to 102 atoms): 444 to 1,256 s each on 16 vCPUs (AMD EPYC, Intel Xeon).", "r²SCAN response to a field in VASP (again, by damped steps, as the Born charges had missed their sum rule), 2 runs (99 to 102 atoms): 1,109 to 1,747 s each on 16 vCPUs (AMD EPYC, Intel Xeon)."]}